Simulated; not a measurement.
{"formula": "Ti11O14", "space_group": "P-1", "property": "relaxed structure and formation energy", "method": {"name": "r²SCAN+U (U = 1.4 eV on Ti)", "program": "dft", "known_error": "On oxides and halides with a U in our tests, it missed measured formation enthalpies by 0.03 eV per atom and volumes by 1% on average. Its competing phases and elements may have used any of our builds. Put on one zero, their energies agreed within 0.13 meV per atom in nine of ten, but about one magnetic run in fifty ended in another state."}, "notes": ["A learned potential took the relaxation's first steps, and DFT finished it. No distortion of lower symmetry was looked for, except any that an order of spins or orbitals brings, so the crystal may be unstable against one.", "The hull is built from a list of measured and predicted phases of these elements, in the same method. Most of those were relaxed by a learned potential and then loosely by DFT, which in a few left the potential's cell as it was.", "The energies of the metals with a U, and of O₂, F₂ and Cl₂, each have a shift that is fitted to measured formation enthalpies.", "A label such as Ti1 counts that element's sites, in the structure's order.", "The formation energy is relative to Ti's fitted energy and O₂'s fitted energy.", "Its gap is called direct or indirect in the zone of the magnetic cell, which is twice as large as the crystal's primitive cell and folds its bands.", "In our tests on six oxides and oxyhalides of Ti or V with one d electron, the gap in r²SCAN with a U was 0.1 to 0.7 eV too narrow in three, but about 0.8 too wide in the three whose measured gaps are only 0.1 to 0.2 eV.", "r²SCAN+U can choose the wrong magnetic order, or give one to a crystal that really has none.", "A U can give moments to a compound with one d electron that really has none, as it does the metal SrVO₃, and VO₂, whose ions really pair.", "With a U, an order of the d orbitals can distort a crystal far more than it really does."], "caution": "Some of these results are doubtful; see the notes after them.", "values": {"formation_energy_eV_per_atom": -2.893, "energy_above_hull_meV_per_atom": 43, "band_gap_eV": 0.52, "gap_is_direct": false, "least_direct_gap_eV": 0.62, "density_g_per_cm3": 4.74, "volume_Å3_per_atom": 10.51, "magnetic_order": "antiferromagnetic", "kind_of_order_is_decided_in_this_method": true, "net_moment_μB_per_formula_unit": 0.0, "dimensions_of_bonding": 3, "is_polar": false, "nearest_neighbours_Å": {"Ti–O": 2.03}, "neighbours": {"Ti1": "6 O (2 at 2.04, 2 at 2.07 and 2 at 2.08 Å) [TiO₆ octahedron, angles 87 to 93°]", "Ti2": "6 O at 2.05 to 2.12 Å and 6 Ti at 2.82 to 2.99 Å [TiO₆ octahedron, angles 84 to 95°]", "Ti3 and Ti4": "6 O at 2.03 to 2.16 Å and 2 Ti at 2.81 to 2.86 Å [TiO₆ octahedron, angles 84 to 97°]", "Ti5 and Ti6": "6 O at 2.03 to 2.22 Å [TiO₆ octahedron, angles 79 to 96°]", "O1 and O6": "5 Ti at 2.05 to 2.20 Å", "O2 and O4": "5 Ti at 2.03 to 2.14 Å", "O3 and O5": "4 Ti at 2.03 to 2.17 Å", "O7": "5 Ti at 2.10 to 2.22 Å"}, "lowest_mixture_of_other_formulas": [{"formula": "Ti2O3", "space_group": "Immm", "share_of_atoms": 0.933, "formation_energy_eV_per_atom": -3.146, "structure_is_from": "OQMD"}, {"formula": "Ti", "share_of_atoms": 0.067}], "energy_above_that_mixture_meV_per_atom": 43}, "structure": {"cell": {"a": 5.144, "b": 5.173, "c": 10.763, "alpha": 85.24, "beta": 77, "gamma": 70.31}, "sites": [["Ti", "1a", 0, 0, 0], ["Ti", "2i", 0.0715, 0.4933, 0.8516], ["Ti", "2i", 0.2014, 0.5098, 0.5824], ["Ti", "2i", 0.2657, 0.0027, 0.4309], ["Ti", "2i", 0.3749, 0.4924, 0.2697], ["Ti", "2i", 0.4378, 0.0041, 0.1363], ["O", "2i", 0.0465, 0.7339, 0.4247], ["O", "2i", 0.1168, 0.2398, 0.2858], ["O", "2i", 0.1786, 0.7467, 0.1399], ["O", "2i", 0.2352, 0.2533, 0.0024], ["O", "2i", 0.3005, 0.753, 0.8628], ["O", "2i", 0.4055, 0.2369, 0.7183], ["O", "2i", 0.4847, 0.74, 0.5607]], "relaxed_in": "r²SCAN+U (U = 1.4 eV on Ti)", "before_relaxation": {"source": "a calculated one from the Materials Project", "space_group": "C2/m", "cell": {"a": 5.091, "b": 20.772, "c": 5.113, "beta": 109.02}, "sites": [["Ti", "2a", 0, 0, 0], ["Ti", "4g", 0, 0.2835, 0], ["Ti", "4g", 0, 0.43, 0], ["Ti", "4h", 0, 0.0735, 0.5], ["Ti", "4h", 0, 0.2088, 0.5], ["Ti", "4h", 0, 0.3636, 0.5], ["O", "4i", 0.2491, 0, 0.7409], ["O", "8j", 0.2411, 0.2865, 0.7396], ["O", "8j", 0.2473, 0.0701, 0.2484], ["O", "8j", 0.2485, 0.3583, 0.2356]]}}, "notes_on_the_results": {"notes": ["The crystal's relaxation began in space group C2/m with 25 atoms in the primitive cell, and didn't keep that symmetry.", "Through its 6 O, each Ti shares edges with 8 to 10 Ti, and corners with 4 to 6 Ti (Ti–O–Ti 167 to 178°).", "Another structure of this formula, one from the Materials Project in space group P1, lies 4 meV per atom above the crystal, which counts as a tie, and has nearly the same volume.", "The lowest calculated mixture of competing phases rests on the fitted energy of Ti, with which that metal's compounds are usually off by 0.1 eV for each of its atoms, and seldom by over 0.3. Alloys and other metal-rich compounds of Ti are left out in r²SCAN+U, and one of them might lower the mixture.", "Against the structure on which the magnetic orders were first compared, the lowest one's relaxation shifts atoms by up to 0.13 Å.", "Occupations of the d shells' natural orbitals, out of 1 for each spin, with U = 1.4 eV on Ti: Ti1, majority 0.81, 0.26, 0.23, 0.20, 0.14 and minority 0.21, 0.20, 0.16, 0.13, 0.12; Ti4, majority 0.90, 0.40, 0.20, 0.17, 0.16 and minority 0.18, 0.16, 0.15, 0.12, 0.11; Ti6, majority 0.84, 0.51, 0.20, 0.17, 0.16 and minority 0.18, 0.16, 0.13, 0.12, 0.11; Ti2, majority 0.86, 0.28, 0.26, 0.21, 0.17 and minority 0.19, 0.17, 0.15, 0.13, 0.12. Other sites are left out.", "The electrons with a U may settle in several states, and this is the lowest that a search found in this cell. The orbitals with a U have less symmetry than the starting structure, and the atoms were free to follow."]}, "run_times": {"relaxation_and_ground_state": ["The learned potential PET-MAD, first guess at the structure, which DFT may not use (25 atoms): 11 s on 4 vCPUs (AMD EPYC).", "r²SCAN+U single point, with its SCF unconverged (25 atoms, 40 k-points, spin-polarised): 2.5 min on 4 vCPUs (AMD EPYC).", "r²SCAN+U single point, 14 runs (spin-polarised): from 47 s (25 atoms, 50 k-points, light settings) to 7.3 min (50 atoms, 25 k-points, light settings) on 16 vCPUs, summing to 40 min.", "r²SCAN+U single point, 3 runs (25 atoms, 40 k-points, spin-polarised): 4.0 to 6.9 min each on 4 vCPUs (Intel Xeon), summing to 18 min.", "r²SCAN+U search for the lowest filling of the orbitals, 2 runs (25 atoms, spin-polarised, light settings): 3.9 min (12 k-points) and 6.8 min (10 k-points) on 4 vCPUs.", "r²SCAN+U search for the lowest filling of the orbitals (50 atoms, 9 k-points, spin-polarised, light settings): 54 s on 16 vCPUs (AMD EPYC).", "r²SCAN+U single point (25 atoms, 40 k-points, spin-polarised): 3.1 min on 4 vCPUs (Intel Xeon).", "r²SCAN+U single point, 55 runs: from 8 s (25 atoms, 50 k-points, light settings) to 9.7 min (50 atoms, 25 k-points, spin-polarised, light settings) on 16 vCPUs, summing to 51 min.", "r²SCAN+U relaxation, 13 runs (spin-polarised): from 75 s (25 atoms, 147 k-points, 2 steps) to 28 min (25 atoms, 90 k-points, 21 steps) on 16 vCPUs, summing to 2.1 h.", "r²SCAN+U single point with band energies, 2 runs (50 atoms, 84 k-points, spin-polarised): 2.8 min (bands at 37 k-points) and 3.7 min (bands at 151 k-points) on 16 vCPUs (AMD EPYC).", "Together these used 61 vCPU-hours."]}}